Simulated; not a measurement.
{"formula": "Ta2Ru3Pt3", "space_group": "Pmmm", "property": "orbital make-up of the electronic states", "method": {"name": "r²SCAN, with Löwdin's projections of the states", "program": "our DFT code", "known_error": "In our tests on 61 crystals, our DFT code and VASP agreed within 0.05 eV on a centre and 1 point on a share nine times in ten, but another choice of orbitals often changes a share by 10 to 60% of itself, and typically moves a centre by 0.1 eV, or by 0.3 for an early metal's d and 0.7 for a metal's p."}, "notes": ["Our DFT code projects the states on free atoms' orbitals, made orthogonal by Löwdin's method, and our own script averages over energy, so counts and shares are approximate.", "A shell's centre is the mean energy of the middle 80% of its filled states, over all its element's atoms, and its marks are the means around their 10% and 90% points. Its count includes its share of the bonds, so a formally empty shell has one too.", "Energies are from the Fermi level, and states are counted down to −12 eV, or −17 for Ta 5d. A shell may have gaps between its marks, so its centre is a mean and needn't be a level. Weight in a distant band can pull a mark far out, and the centre too.", "Densities of states are of both spins, and are converged to about 5%, except beside narrow peaks and in dips. Those at the Fermi level are averaged over about 0.1 eV, so beside a steep edge they take in its tail.", "The rest of the states lies in shells that aren't named, such as most elements' outer s, or in no orbital, as between the atoms. Most metals' empty p shells aren't projected on, so their neighbours' counts and shares take in part of that weight.", "These states are calculated without spin–orbit coupling, which would split Pt 5d and Ta 5d."], "structure": {"cell": {"a": 3.9, "b": 3.985, "c": 7.673}, "sites": [["Ta", "2q", 0, 0, 0.243], ["Ru", "1b", 0.5, 0, 0], ["Ru", "1d", 0.5, 0, 0.5], ["Ru", "1e", 0, 0.5, 0], ["Pt", "1g", 0, 0.5, 0.5], ["Pt", "2t", 0.5, 0.5, 0.2491]], "relaxed_in": "r²SCAN", "starting_structure": "a calculated one from the Alexandria database"}, "values": {"filled_shells": {"Ta 5d": {"electrons_per_atom": 3.8, "centre_eV": -3.48, "lower_mark_eV": -6.3, "upper_mark_eV": -1.1}, "Ru 4d": {"electrons_per_atom": 7.3, "centre_eV": -2.7, "lower_mark_eV": -5.7, "upper_mark_eV": -0.7}, "Pt 5d": {"electrons_per_atom": 8.8, "centre_eV": -4.35, "lower_mark_eV": -6.3, "upper_mark_eV": -1.8}}, "states_at_the_fermi_level_per_eV_per_atom": 0.41, "mean_states_per_eV_per_atom_in_ranges_from_the_fermi_level": {"−1.5 to 0 eV": 0.86, "−0.3 to 0 eV": 0.47, "0 to 0.3 eV": 0.41, "0 to 1.5 eV": 0.49}, "shares_at_the_fermi_level_percent": {"Ru 4d": 56, "Pt 5d": 23, "Ta 5d": 11, "the rest": 11}, "states_at_the_fermi_level_per_eV_per_atom_of_its_element": {"Ta 5d": 0.18, "Ru 4d": 0.61, "Pt 5d": 0.25}}, "ground_state": {"method": "r²SCAN", "program": "our DFT code", "energy_above_hull_meV_per_atom": 0, "magnetic_order": "none"}, "notes_on_the_results": {"notes": ["Within 1.5 eV of the Fermi level the density of states, per eV and atom and averaged over about 0.1 eV, is highest (1.23) at −1.40 eV. Within 1.5 eV of the Fermi level it is lowest (0.24) at +1.00 eV."]}, "run_times": {"this_property": ["Our DFT code, r²SCAN single point with density of states (8 atoms, 405 k-points, 2,601-point k-mesh for the density of states): 28 s on 16 vCPUs (AMD EPYC)."]}}